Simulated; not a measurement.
{"formula": "Ba2Rh2Sn2N", "space_group": "C2/m", "property": "plasma frequency and Fermi velocity", "method": {"name": "r²SCAN", "program": "The DFT code and BoltzTraP2 26.3.1", "known_error": "In our tests on 28 metals, its plasma frequencies missed the measured ones by 13% in the median and were mostly too high, most of all in the magnets Fe and FeSn, at 1.7 and 2.6 times the measured."}, "notes": ["BoltzTraP2 interpolated the bands from 850 irreducible k-points. The sums over the Fermi surface are at 300 K, without spin–orbit coupling. The plasma frequency is Drude's, unscreened. All electrons are taken to have one mean free path λ, which isn't calculated. Correlations that make electrons heavier are left out."], "values": {"plasma_frequency_eV": 3.78, "rms_fermi_velocity_1e5_m_per_s": 4.99, "resistivity_times_mean_free_path_1e-16_ohm_m2": 18.5, "lowest_plasma_frequency_eV": 2.25, "highest_plasma_frequency_eV": 4.38, "resistivity_times_mean_free_path_along_best_axis_1e-16_ohm_m2": 14.1, "resistivity_times_mean_free_path_along_worst_axis_1e-16_ohm_m2": 40.9}, "structure": {"cell": {"a": 12.393, "b": 4.408, "c": 7.95, "beta": 124.25}, "sites": [["Ba", "4i", 0.4405, 0, 0.1866], ["Rh", "4i", 0.1699, 0, 0.2314], ["Sn", "4i", 0.1954, 0, 0.593], ["N", "2a", 0, 0, 0]], "relaxed_in": "r²SCAN", "starting_structure": "a calculated one from the Alexandria database"}, "ground_state": {"method": "r²SCAN", "program": "dft", "energy_above_hull_meV_per_atom": 27, "magnetic_order": "none"}, "notes_on_the_results": {"notes": ["The plasma frequency is 4.38 eV along b, 4.32 at 17° from [101] and 2.25 at 12° from [10−1], with a root mean square of 3.78. On their own k-mesh, these sums have 0.56 states per eV and atom at the Fermi level.", "The resistivity times λ is 14.1 × 10⁻¹⁶ Ω m² at 20° from [101], 15.0 along b and 40.9 at 9° from [10−1], with a harmonic mean of 18.5."]}, "run_times": {"this_property": ["r²SCAN single point with band energies, 5 runs (7 atoms, 240 k-points): from 11 s (bands at 328 k-points) to 24 s (bands at 850 k-points) on 16 vCPUs (AMD EPYC), summing to 80 s.", "BoltzTraP2, band interpolation and Boltzmann transport, 3 runs (7 atoms): from 3 s (4 bands, 119 irreducible k-points) to 4 s (5 bands, 850 irreducible k-points) on 4 vCPUs (AMD EPYC), summing to 10 s.", "Together these used 22 vCPU-minutes."]}}